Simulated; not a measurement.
{"formula": "LaBiCu2O2Se2", "space_group": "P4mm", "property": "infrared spectrum", "method": {"name": "r²SCAN, from the harmonic vibrations at Γ and the Born charges", "program": "dft", "known_error": "In our tests of r²SCAN on 200 measured infrared and Raman lines of 41 crystals, half of the frequencies were within 1.6% and nine in ten within 7%, soft ones worst, but no intensity was compared with a measurement."}, "notes": ["By symmetry, the optical modes are 2B1, seen in Raman spectra alone; and 5A1 + 7E, seen in both Raman and infrared spectra.", "Only a few kinds of bond are examined in naming a mode's motion, so it may also stretch others.", "The lines are at their harmonic, transverse frequencies. Stability away from Γ wasn't calculated. Intensities are areas, averaged over directions and for a mole of the formula as it's written. A relative one has the largest as 100, and is null where symmetry forbids the line. Brackets give the direction of the field that is absorbed. Only the main shares of the kinetic energy are given.", "r²SCAN can greatly overstate the polar distortion of a salt of Pb or Bi, and the frequencies and the static permittivity may then be well off.", "The remaining notes are on the crystal's structure and ground state.", "r²SCAN binds monovalent Cu in oxides too weakly against divalent Cu and the metal, by about 0.1 eV for each Cu atom in our test against measurement. So it makes Cu₂O unstable against CuO and Cu, though the real one is stable.", "The ground state's two gaps alone don't show whether spin–orbit coupling has inverted the bands.", "r²SCAN puts Cu's and Ag's filled d levels too high, so such a compound's gap is typically 0.6 to 1.1 eV too narrow, and can close.", "With spin–orbit coupling a gap in r²SCAN is usually too narrow, unless the bands are inverted, so it needn't be nearer the real one than the gap without."], "caution": "Some of these results are doubtful; see the notes after them.", "values": {"infrared_active_lines": 12, "strongest_line_cm-1": 266, "its_intensity_km_per_mol": 3356, "total_intensity_km_per_mol": 6661, "highest_polar_longitudinal_frequency_cm-1": 510, "lines": [{"frequency_cm-1": 43, "symmetry": "E (⊥ c)", "relative_intensity": 10, "raman_active": true, "kinetic_energy": "Bi 42%, Se 29%, Cu 27%"}, {"frequency_cm-1": 50, "symmetry": "E (⊥ c)", "relative_intensity": 0, "raman_active": true, "kinetic_energy": "Cu 66%, Se 22%"}, {"frequency_cm-1": 81, "symmetry": "A1 (∥ c)", "relative_intensity": 3, "raman_active": true, "kinetic_energy": "Se 29%, Bi 29%, Cu 28%"}, {"frequency_cm-1": 84, "symmetry": "E (⊥ c)", "relative_intensity": 9, "raman_active": true, "kinetic_energy": "La 39%, Cu 37%"}, {"frequency_cm-1": 99, "symmetry": "B1", "relative_intensity": null, "raman_active": true, "kinetic_energy": "Cu 100%"}, {"frequency_cm-1": 125, "symmetry": "E (⊥ c)", "relative_intensity": 14, "raman_active": true, "kinetic_energy": "Se 49%, La 31%, Cu 17%"}, {"frequency_cm-1": 143, "symmetry": "A1 (∥ c)", "relative_intensity": 7, "raman_active": true, "kinetic_energy": "Cu 49%, Se 48%"}, {"frequency_cm-1": 160, "symmetry": "E (⊥ c)", "relative_intensity": 2, "raman_active": true, "kinetic_energy": "Se 65%, Cu 34%"}, {"frequency_cm-1": 163, "symmetry": "A1 (∥ c)", "relative_intensity": 1, "raman_active": true, "kinetic_energy": "Se 38%, La 36%, Bi 24%"}, {"frequency_cm-1": 186, "symmetry": "A1 (∥ c)", "relative_intensity": 0, "raman_active": true, "kinetic_energy": "Se 59%, La 27%"}, {"frequency_cm-1": 266, "symmetry": "E (⊥ c)", "relative_intensity": 100, "raman_active": true, "kinetic_energy": "O 91%", "motion": "stretches Bi–O"}, {"frequency_cm-1": 333, "symmetry": "B1", "relative_intensity": null, "raman_active": true, "kinetic_energy": "O 100%", "motion": "stretches La–O and Bi–O"}, {"frequency_cm-1": 424, "symmetry": "E (⊥ c)", "relative_intensity": 0, "raman_active": true, "kinetic_energy": "O 99%", "motion": "stretches La–O"}, {"frequency_cm-1": 430, "symmetry": "A1 (∥ c)", "relative_intensity": 52, "raman_active": true, "kinetic_energy": "O 93%", "motion": "stretches La–O and Bi–O"}]}, "structure": {"cell": {"a": 3.994, "c": 8.902}, "sites": [["La", "1a", 0, 0, 0], ["Bi", "1b", 0.5, 0.5, 0.2795], ["Cu", "2c", 0.5, 0, 0.6483], ["O", "2c", 0.5, 0, 0.1498], ["Se", "1a", 0, 0, 0.4843], ["Se", "1b", 0.5, 0.5, 0.8223]], "relaxed_in": "r²SCAN", "starting_structure": "a calculated one from the Open Quantum Materials Database"}, "ground_state": {"method": "r²SCAN", "program": "dft", "energy_above_hull_meV_per_atom": 8, "magnetic_order": "none"}, "notes_on_the_results": {"notes": ["The Born charges, as means over directions and each element's atoms, are 4.90 for La, 5.77 for Bi, 1.01 for Cu, −3.66 for O and −2.68 for Se. A line's dipole needn't follow from the mean Born charges, since their principal values run from 0.68 to 1.32 for Cu and from −4.36 to −2.91 for O.", "Spin–orbit coupling more than halves the gap in r²SCAN, so these values, which leave it out, may be far off."]}, "run_times": {"this_property": ["r²SCAN DFPT Γ-point phonons, permittivity and Born charges with their ground state (8 atoms, 294 k-points, further k-points of its own for the field's response): 2.0 min on 16 vCPUs (Intel Xeon).", "r²SCAN DFPT Γ-point phonons with their ground state (8 atoms, 1,152 k-points): 3.1 min on 16 vCPUs (Intel Xeon).", "Together these used 82 vCPU-minutes."]}}